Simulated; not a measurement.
{"formula": "Sc2Ni2Ge", "space_group": "Immm", "property": "electric field gradients and quadrupole couplings", "method": {"name": "r²SCAN", "program": "our DFT code", "known_error": "In our tests on 74 crystals, 83 quadrupole couplings of various elements lay typically 10% from the measured ones, and within 25% four times in five, though small ones can be far off."}, "notes": ["The gradients are for atoms at rest. Vzz is the tensor's principal value of largest size. A coupling is the size of eQVzz/h, for the isotope's tabulated quadrupole moment Q (Stone, IAEA, INDC(NDS)-0833, 2021).", "The gradient at Ni is less sure than the known error says. In our repeats of gradients over 0.3 × 10²¹ V/m² that passed our other checks, our DFT code's and VASP's sizes differed by over a quarter at 17 of 48 sites of Ni and 12 of 44 of Ir, against 4% of all others."], "caution": "Some of these results are doubtful; see the notes after them.", "structure": {"cell": {"a": 4.011, "b": 5.034, "c": 7.746}, "sites": [["Sc", "4i", 0, 0, 0.3009], ["Ni", "4g", 0, 0.2654, 0], ["Ge", "2b", 0, 0.5, 0.5]], "relaxed_in": "r²SCAN", "starting_structure": "a guess, made by putting other elements into a known structure and scaling its cell"}, "values": {"sites": {"Sc": {"Vzz_1e21_V_per_m2": 2.01, "asymmetry": 0.69, "Vzz_axis": "along b", "isotope": "45Sc", "quadrupole_coupling_size_MHz": 10.7, "highest_NQR_line_MHz": 2.18}, "Ni": {"Vzz_1e21_V_per_m2": 5.38, "asymmetry": 0.19, "isotope": "61Ni", "quadrupole_coupling_size_MHz": 21.1, "highest_NQR_line_MHz": 10.6}, "Ge": {"Vzz_1e21_V_per_m2": 5.55, "asymmetry": 0.79, "isotope": "73Ge", "quadrupole_coupling_size_MHz": 26.3, "highest_NQR_line_MHz": 4.15}}}, "ground_state": {"method": "r²SCAN", "program": "our DFT code", "energy_above_hull_meV_per_atom": 47, "magnetic_order": "none"}, "notes_on_the_results": {"notes": ["At Ni and Ge, a coarser mesh of k-points may change the gradient by up to a quarter, or by 0.04 × 10²¹ V/m² where it is small."]}, "run_times": {"this_property": ["Our DFT code, r²SCAN single point with electric field gradients (5 atoms, 5,120 k-points): 22 s on 16 vCPUs (Intel Xeon).", "Our DFT code, r²SCAN single point with electric field gradients (5 atoms, 2,800 k-points): 42 s on 4 vCPUs (Intel Xeon).", "Together these used 8.7 vCPU-minutes."]}}